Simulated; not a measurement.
{"formula": "LaSbO4", "space_group": "P2_1/c", "property": "surface energy and band edges", "of": {"face": "(1 1 -2)", "termination": "O, with 2 O at 0.47 Å beneath it as cut"}, "method": {"name": "r²SCAN on a slab", "program": "our DFT code"}, "notes": ["The cut breaks 9.9 La–O (2.39 to 3.22 Å) and 4.0 Sb–O (2.00 to 2.04 Å) bonds per nm², for the two new faces together.", "The slab is bare and stoichiometric. A learned potential (PET-OMat) chose its cut and starting positions, from which r²SCAN relaxed it.", "The values leave out spin–orbit coupling.", "The remaining notes are on the crystal's structure and ground state.", "The gap in r²SCAN is typically 20 to 30% too narrow, by our tests."], "caution": "Some of these results are doubtful; see the notes after them.", "values": {"surface_energy_J_per_m2": null, "ionisation_energy_eV": null, "electron_affinity_eV": null}, "structure": {"cell": {"a": 5.421, "b": 5.095, "c": 13.672, "beta": 109.52}, "sites": [["La", "4e", 0.1553, 0.1994, 0.1638], ["Sb", "4e", 0.4189, 0.2485, 0.4306], ["O", "4e", 0.0877, 0.1244, 0.333], ["O", "4e", 0.2563, 0.5638, 0.4722], ["O", "4e", 0.3632, 0.0714, 0.5552], ["O", "4e", 0.4948, 0.1045, 0.8136]], "relaxed_in": "r²SCAN", "starting_structure": "a calculated one from the Materials Project", "slab": {"atoms": 72, "thickness_A": 10.6, "surface_cell": {"a": 7.44, "b": 13.88, "gamma": 101.9}}}, "ground_state": {"method": "r²SCAN", "program": "our DFT code", "energy_above_hull_meV_per_atom": 0, "magnetic_order": "none"}, "notes_on_the_results": {"notes": ["More than 3.5 Å below the face, neighbouring atoms move 0.5 Å against each other as the slab relaxes, so it may no longer be a piece of this crystal. So its figures are unreliable, and none is given as a value.", "The remaining notes are on the crystal's structure and ground state.", "Only estimates put some other structures of this formula higher, so one may still be lower. They rest partly on a stored DFT result in ABINIT's r²SCAN, shifted by a fit to the scale of our DFT code's r²SCAN, and partly on a structure that a learned potential relaxed, and DFT didn't."], "on_the_method": {"known_error": "None applies, since it gives no value."}}, "run_times": {"this_property": ["The learned potential PET-OMat, first guess at the structure, which DFT may not use (24 atoms): 15 s on 4 vCPUs (AMD EPYC).", "The learned potential PET-OMat, screening and relaxations of candidate slabs, 3 runs (at most 128 atoms): from 61 s (1 face) to 9.5 min (13 faces) on 16 vCPUs, summing to 14 min.", "Our DFT code, r²SCAN relaxation in a fixed cell, 7 runs (cell with vacuum): from 17 s (24 atoms, 12 k-points, 7 steps) to 97 s (120 atoms, 6 k-points, 6 steps) on 16 vCPUs (AMD EPYC), summing to 6.7 min.", "Our DFT code, r²SCAN single point, 8 runs (cell with vacuum): from 18 s (72 atoms, 2 k-points) to 58 s (120 atoms, 6 k-points) on 16 vCPUs (AMD EPYC), summing to 4.3 min.", "Our DFT code, r²SCAN single point, 5 runs (24 atoms): from 16 s (40 k-points) to 25 s (16 k-points, cell with vacuum) on 4 vCPUs (AMD EPYC), summing to 97 s.", "Our DFT code, r²SCAN single point with band energies, 3 runs (cell with vacuum): from 54 s (48 atoms, 16 k-points, bands at 28 k-points) to 2.9 min (120 atoms, 6 k-points, bands at 17 k-points) on 16 vCPUs (AMD EPYC), summing to 5.8 min.", "Our DFT code, r²SCAN single point with band energies (24 atoms, 18 k-points, bands at 1 k-point): 12 s on 4 vCPUs (AMD EPYC).", "Our DFT code, HSE06 single point (24 atoms, 18 k-points): 17 s on 16 vCPUs (AMD EPYC).", "Our DFT code, HSE06 single point, 3 runs (cell with vacuum): from 24 s (24 atoms, 9 k-points) to 1.7 min (72 atoms, 3 k-points) on 16 vCPUs (AMD EPYC), summing to 3.6 min.", "Together these used 9.4 vCPU-hours.", "These runs were for 4 cuts of its faces together."]}}